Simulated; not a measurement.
{"formula": "Ta5W4Rh", "space_group": "P4/mmm", "property": "electric field gradients and quadrupole couplings", "method": {"name": "r²SCAN", "program": "dft", "known_error": "In our tests on 74 crystals, 83 quadrupole couplings of various elements lay typically 10% from the measured ones, and within 25% four times in five, though small ones can be far off."}, "notes": ["Spin–orbit coupling is left out, which can move the gradients at and beside Ta and W. In our tests it moved some heavy elements' by next to nothing, and Bi's in Bi₂Se₃ by over half."], "caution": "Some of these results are doubtful; see the notes after them.", "values": {"sites": null}, "structure": {"cell": {"a": 3.224, "c": 16.013}, "sites": [["Ta", "1a", 0, 0, 0], ["Ta", "2g", 0, 0, 0.2024], ["Ta", "2g", 0, 0, 0.4004], ["W", "2h", 0.5, 0.5, 0.1006], ["W", "2h", 0.5, 0.5, 0.3037], ["Rh", "1d", 0.5, 0.5, 0.5]], "relaxed_in": "r²SCAN", "starting_structure": "a calculated one from the Alexandria database"}, "ground_state": {"method": "r²SCAN", "program": "dft", "energy_above_hull_meV_per_atom": 28, "magnetic_order": "none"}, "notes_on_the_results": {"notes": ["The gradients are for atoms at rest. Vzz is the tensor's principal value of largest size, in 10²¹ V/m², and η its asymmetry. C_Q is the size of eQVzz/h, for ¹⁸¹Ta, which has spin 7/2 and Q = +3170 mb (Stone, IAEA, INDC(NDS)-0833, 2021). A site's number counts its element's sites in the structure's order. None is given as a value, since a gradient at Ta didn't settle.", "The gradient at Ta1 didn't settle, since its Vzz of about +0.13 changes by 0.43 on a coarser mesh of k-points.", "At Ta2, Vzz = −1.88 along c and η = 0, so ¹⁸¹Ta has C_Q = 144 MHz and its highest NQR line at 30.9 MHz. A coarser mesh of k-points changes it by 18%.", "At Ta3, Vzz = +4.57 along c and η = 0, so ¹⁸¹Ta has C_Q = 350 MHz and its highest NQR line at 75.1 MHz.", "By Löwdin's projections, Ta2's d orbitals hold 4.08 electrons, and dxy + dx²−y² − (dxz + dyz)/2 − dz² is 0.00, with z along the axis of Vzz; Ta3's d orbitals hold 3.95 electrons, and dxy + dx²−y² − (dxz + dyz)/2 − dz² is +0.01, with z along the axis of Vzz. These counts move charge from anions to cations, so they compare only between sites with like neighbours, and to about 0.03 electron. A positive imbalance makes Vzz more positive, but uneven p orbitals, which aren't counted, often outweigh it.", "Vzz at other sites: W1 +0.52, W2 +7.22, Rh −8.99.", "At another element's site that isn't called unsure, a coarser mesh of k-points may change the gradient by up to a quarter, or by 0.04 × 10²¹ V/m² where it is small."]}, "run_times": {"this_property": ["r²SCAN single point with electric field gradients, 2 runs (10 atoms): 13 s (1,176 k-points) and 15 s (2,400 k-points) on 16 vCPUs (AMD EPYC).", "r²SCAN single point (10 atoms, 512 k-points): 24 s on 4 vCPUs (AMD EPYC).", "Together these used 9.1 vCPU-minutes."]}}